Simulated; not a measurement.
{"fragment": "H2", "formula": "H2", "covered_by": "Cl*, 15 in the cell, or 11.0 a nm²", "face": "γ-TiAl(110)", "about": "Part of a network of reactions for the thermal atomic layer deposition of TiAl on itself. The slab was cut from the crystal at rev-vdW-DF2's lattice (a = 2.808, c = 4.064 Å), and is 8.4 Å thick, with its lowest 57% of atoms held and Al outermost. Its indices are those of the usual four-atom cell, whose a is √2 times that one. In rev-vdW-DF2 it had the lowest surface energy, by only 1 to 3%, of 8 endings of 5 low-index faces that aren't polar, each in its smallest cell, at chemical potentials midway between those of the film's equilibria with its two neighbouring solids. In rev-vdW-DF2's tests of this slab with Cl, CO and an adatom, a finer k-mesh than the energies' moved an energy of adsorption by up to 0.02 eV (1.3%), a wider cell (where the site was the same) by 0.02 eV (1.4%), and more held layers by 0.09 eV (6.0%), where the percentages are of those energies' mean size. The film is taken to be this form of the crystal, though it may grow in another, or be amorphous. The clean slab has no moment in rev-vdW-DF2, but r²SCAN+rVV10 has a magnetic state that is 5 meV an atom lower, which isn't used.", "method": "Plane-wave PAW DFT in our DFT code. rev-vdW-DF2 made the structures and vibrations, from starts that learned potentials proposed, and r²SCAN+rVV10, optB88-vdW and RPBE are single points on those structures. optB88-vdW is close kin to rev-vdW-DF2, so their agreement shows little. RPBE has no dispersion, so it binds large fragments too weakly, to the slab and to each other. A star marks what is adsorbed. Energies are electronic, with no zero-point energy unless they say so. PET-MAD ran with D3 dispersion. The slab is Al48Ti36, with its lowest 48 atoms held, in a cell of 1.37 nm² by 25 Å, with a dipole correction. Its k-mesh is 2×2 shifted for structures and 3×3 for energies, which are extrapolated from a Gaussian smearing of 0.2 eV. Each energy had a search for lower electronic states. rev-vdW-DF2's also tested for a magnet, and the other methods have spin only where it found one. In a bond or a structure the slab's atoms are marked (s) and the layer's (l), and z is from the slab's highest atom under the layer alone. Atoms count as bonded within 1.22 times the sum of their covalent radii plus 0.1 Å, and hollows of different stacking aren't told apart. Wavenumbers are with the slab held still, so by the reduced mass the stretch of a bond to one of its atoms is too low, by up to about half where that atom is much the lighter. The layer is held still too, so the stretch of a heavy atom's bond to one of its light atoms can be several times too low. The layer's copies are spectators, and whatever the equation names is added to them. Every structure has that same count, which stay whole on the slab but are arranged anew, and its energy is taken against the layer alone, as its own search arranged it, which needn't be the lowest way. What is added can squeeze the spectators into the rest of a small cell, which can cost more than on a wide face at this coverage. Only a metal atom that is added, bare or in a complex, may bond to spectators, and not if one of its ligands is their like. Any other bond to one counts as another species, and so as another step. Whether such a layer would form, or last at a process's temperature, isn't tested here.", "the_layer_alone_in_rev-vdW-DF2": {"copies_by_their_bonds": {"Cl to 2 Al": 5, "Cl to 1 Al": 4, "Cl to 2 Al and 1 Ti": 3, "Cl to 2 Al and 2 Ti": 3}, "it_rebuilds_the_face": "It moves atoms of the slab by up to about 1.5 Å."}, "known_errors": ["Against 9 binding energies of H, O and small molecules on Ru, Rh and Ir, derived from measurements, the mean absolute error was 0.33 eV (29% of the mean size) in rev-vdW-DF2, 0.49 (43%) in r²SCAN+rVV10, 0.33 (29%) in optB88-vdW and 0.29 (25%) in RPBE. In rev-vdW-DF2, all of them were too strong. RPBE's error is mostly that of NH₃ and two alkanes, which it binds too weakly or not at all. In rev-vdW-DF2, 7 differences between them of over 0.2 eV (0.61 on average) were 25% off, and 100% had the right sign. So rev-vdW-DF2 missed our pass mark (0.2 eV and 25%, with differences under 50% off and 85% right in sign). Trends between faces are barely tested. No measured case had a halogen, a precursor or a large ligand, or was on Mo or a compound.", "That check is of clean faces. Among spectators only two values were checked, water's binding among O on Ru and CO's barrier to burning among O on Rh (with 0.44 of a layer, against the measured 0.5), and the mean absolute error was 0.18 eV (20% of the mean size) in rev-vdW-DF2, 0.33 (37%) in r²SCAN+rVV10, 0.18 (21%) in optB88-vdW and 0.27 (30%) in RPBE. These are too few for a pass.", "A lower arrangement may exist. A fragment that is no step's reactant has seldom had such a start.", "Of 161 random states and tops on covered faces, a search twice as long from another seed found one lower by over 0.1 eV for 29 (18%), by 1.12 eV at most, and only a higher one for 25. It found one for 1 of the 2 that had none.", "In 14 random cases with no spin in the narrower cells, VASP's r²SCAN+rVV10 gave the saddles' heights over their two ends within 0.008 eV of this program's on average (1.0% of their mean size), and 0.04 eV at worst."], "search": "The learned potential PET-MAD relaxed 112 starts, and then 96 changes to the lowest. The starts brought the free molecule down onto the layer or into a hole in it, or took its poses from the clean face, so a lower form may lie behind a barrier. Some were set aside, as one of the slab's atoms left its site (33 starts); it left the surface (7 starts); it broke up (1 start). Another learned potential relaxed the lowest again. DFT relaxed 4 of the proposed structures.", "reaction": "H2(g) → H2*", "its_energy_eV": {"covered": {"rev-vdW-DF2": -0.06, "r²SCAN+rVV10": -0.05, "optB88-vdW": -0.08, "RPBE": 0.02, "range": "0.10 eV, of values near zero (0.03 eV without RPBE)", "signs": "too near zero to tell"}, "clean": {"rev-vdW-DF2": -0.05, "r²SCAN+rVV10": -0.04, "optB88-vdW": -0.06, "RPBE": 0.0}}, "rise_from_the_clean_face_eV": {"rev-vdW-DF2": -0.01, "r²SCAN+rVV10": -0.01, "optB88-vdW": -0.02, "RPBE": 0.02, "range": "0.04 eV, of values near zero (0.01 eV without RPBE)", "signs": "too near zero to tell"}, "in_rev-vdW-DF2": {"bonded": "it lies clear of the slab", "bonded_on_the_clean_face": "no bond to the slab", "bonds_to_the_slab_Å": "none, and the nearest contact is 4.67 Å", "own_bonds_Å": {"H1–H2": 0.75}, "bader_charge_e": -0.0, "bader_charges_e": {"H1": 0.01, "H2": -0.01}, "work_function_eV": {"the_layer_alone": 5.24, "with_it": 5.24}, "wavenumbers_cm-1": "73 83 129 151 171 4285", "to_the_nearest_spectators_Å": ["H1–Cl(l) 3.15", "H2–Cl(l) 3.40", "H2–Cl(l) 3.50"], "structure_Å": "H1 0.00 0.00 3.60; H2 0.40 0.59 3.83; Cl(l) -1.36 -2.22 1.84; Cl(l) 2.86 0.16 1.53; Cl(l) 1.18 3.00 1.41"}, "doubts": ["Some of these results are doubtful; see the notes after them."], "notes_on_the_results": {"doubts": ["H2*, with the layer, moves an atom of the slab by about 1.93 Å, so it doesn't simply lie on the face as that was cut.", "The layer itself may not last. In rev-vdW-DF2 a structure of it in which one of the slab's atoms left its site lay 3.26 eV lower, and was set aside."]}, "run_times": ["a search for a fragment's layers with the learned potential PET-MAD (108 atoms): 5,760 s on 16 vCPUs (AMD EPYC).", "anneals by molecular dynamics, and relaxations with a learned potential, and not DFT (99 atoms): 120 s on one shared H100.", "relaxations with a learned potential, and not DFT, 2 runs (99 to 101 atoms): 3 to 4 s each on one shared H100.", "rev-vdW-DF2 relaxation of a slab in our DFT code, 12 runs (99 to 101 atoms): 39 to 462 s each on 16 vCPUs (AMD EPYC, Intel Xeon).", "rev-vdW-DF2 single point on a slab in our DFT code, with a search for lower electronic states, 5 runs (99 to 101 atoms): 22 to 726 s each on 16 vCPUs (AMD EPYC, Intel Xeon).", "a search for a fragment's poses with the learned potential PET-MAD (86 atoms): 153 s on 16 vCPUs (Intel Xeon).", "a search for a fragment's poses among spectators with the learned potential PET-MAD (101 atoms): 1,332 s on 16 vCPUs (Intel Xeon).", "r²SCAN+rVV10 single point on a slab in our DFT code, with a search for lower electronic states, 3 runs (99 to 101 atoms): 183 to 325 s each on 16 vCPUs (AMD EPYC, Intel Xeon).", "optB88-vdW single point on a slab in our DFT code, with a search for lower electronic states, 3 runs (99 to 101 atoms): 58 to 137 s each on 16 vCPUs (AMD EPYC, Intel Xeon).", "RPBE single point on a slab in our DFT code, with a search for lower electronic states, 3 runs (99 to 101 atoms): 52 to 56 s each on 16 vCPUs (AMD EPYC, Intel Xeon).", "rev-vdW-DF2 force constants of an adsorbate by finite differences in our DFT code (101 atoms): 556 s on 16 vCPUs (Intel Xeon)."]}